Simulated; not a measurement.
{"formula": "BaB6", "space_group": "Pm-3m", "property": "the elastic constants, and the bulk, shear and Young's moduli", "method": {"name": "small strains, starting from the crystal as relaxed in optB86b-vdW", "program": "VASP 6.6.1", "run_in": "optB86b-vdW", "as_run": ["VASP strained the relaxed crystal, in optB86b-vdW."], "in_general": "The cell is strained slightly along each independent direction, its atoms are relaxed, and the elastic constants are read from the stresses, in the ground state's own method and magnetic order. The moduli are Hill's means for a dense polycrystal at 0 K. They say how a perfect crystal gives at first, and nothing of when it yields or breaks. Our DFT code, VASP or ABINIT gives the forces and stresses, and our own scripts fit the constants to them. Outside our DFT code they also relax the atoms, and they correct VASP's stress for its cutoff."}, "notes": ["VASP strained the relaxed crystal, in optB86b-vdW."], "values": {"bulk_modulus_in_GPa": 149, "shear_modulus_in_GPa": 133, "Young's_modulus_in_GPa": 307}, "structure": {"cell": {"a": 4.26}, "sites": [["Ba", "1a", 0, 0, 0], ["B", "6f", 0.2042, 0.5, 0.5]], "relaxed_in": "optB86b-vdW", "starting_structure": "a measured one from the Crystallography Open Database"}, "notes_on_the_results": {"notes": ["Elastic constants in GPa (atoms relaxed under strains of about 1%): C₁₁ = 391, C₁₂ = 27.5, C₄₄ = 107.", "A polycrystal, by Hill's mean: bulk modulus 149 GPa, shear modulus 133 GPa, Young's modulus 307 GPa, Poisson's ratio 0.16."]}, "run_times": {"this_calculation": ["The learned potential PET-OMat, finite-difference Hessian to precondition DFT's relaxation, 2 runs (7 atoms): 10 s each on 4 vCPUs (AMD EPYC).", "VASP, optB86b-vdW relaxation in a fixed cell for the elastic constants, 2 runs (7 atoms, 16×16×16 k-mesh, 3 steps): 4.1 to 4.4 min each on 16 vCPUs (AMD EPYC).", "Together these used 2.3 vCPU-hours."]}}